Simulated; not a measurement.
{"formula": "Ti4CuC2", "space_group": "Cmcm", "property": "relaxed structure and formation energy", "method": {"name": "r²SCAN", "program": "dft", "known_error": "On alloys and other crystals with few anions or none in our tests, it missed measured formation enthalpies by 0.05 eV per atom and volumes by 1.5% on average. Its competing phases and elements may have used any of our builds. Put on one zero, their energies agreed within 0.13 meV per atom in nine of ten, but about one magnetic run in fifty ended in another state."}, "notes": ["A learned potential took the relaxation's first steps, and DFT finished it. No distortion of lower symmetry was looked for, except any that an order of spins or orbitals brings, so the crystal may be unstable against one.", "The hull is built from a list of measured and predicted phases of these elements, in the same method. Most of those were relaxed by a learned potential and then loosely by DFT, which in a few left the potential's cell as it was.", "In our tests the cohesive energies of 22 transition metals missed by 0.4 eV per atom on average, and a compound carries its elements' errors in proportion.", "The states at the Fermi level are averaged over about 0.1 eV.", "A label such as Ti1 counts that element's sites, in the structure's order.", "The formation energy is relative to ω-Ti (lower in r²SCAN than its usual form), fcc Cu and graphite.", "Our list of phases has no other structure of this formula, so none was compared."], "values": {"formation_energy_eV_per_atom": -0.637, "energy_above_hull_meV_per_atom": 48, "cohesive_energy_eV_per_atom": 6.05, "band_gap_eV": 0.0, "states_at_fermi_level_per_eV_per_atom": 0.53, "unenhanced_sommerfeld_coefficient_mJ_per_K2_per_mol_of_atoms": 1.24, "density_g_per_cm3": 5.24, "volume_Å3_per_atom": 12.62, "magnetic_order": "none", "dimensions_of_bonding": 3, "is_polar": false, "nearest_neighbours_Å": {"Ti–C": 2.1, "Ti–Cu": 2.48}, "neighbours": {"Ti1": "4 C at 2.19 Å, 12 Ti at 2.96 to 3.24 Å and 2 Cu at 2.98 Å", "Ti2": "2 C at 2.18 Å (146° apart), 2 Cu at 2.48 Å and 10 Ti (4 at 2.94, 2 at 3.11 and 4 at 3.24 Å)", "Ti3": "3 C (2 at 2.10 and 1 at 2.12 Å), 2 Cu at 2.56 Å and 10 Ti at 2.83 to 3.15 Å", "Cu": "8 Ti (2 at 2.48, 4 at 2.56 and 2 at 2.98 Å)", "C": "6 Ti at 2.10 to 2.19 Å [CTi₆ octahedron, angles 84 to 96°]"}, "shortest_distances_of_other_pairs_Å": {"Cu–Cu": 3.11}, "lowest_mixture_of_other_formulas": [{"formula": "Ti3C2", "space_group": "Fddd", "share_of_atoms": 0.714, "formation_energy_eV_per_atom": -0.903, "structure_is_from": "Alexandria"}, {"formula": "TiCu", "space_group": "P4/nmm", "share_of_atoms": 0.286, "formation_energy_eV_per_atom": -0.143, "structure_is_from": "the Materials Project"}], "energy_above_that_mixture_meV_per_atom": 48}, "structure": {"cell": {"a": 3.107, "b": 10.372, "c": 10.967}, "sites": [["Ti", "4a", 0, 0, 0], ["Ti", "4c", 0, 0.4265, 0.25], ["Ti", "8f", 0, 0.2617, 0.6073], ["Cu", "4c", 0, 0.1132, 0.25], ["C", "8f", 0, 0.3649, 0.0596]], "relaxed_in": "r²SCAN", "before_relaxation": {"source": "a calculated one from the Alexandria database", "space_group": "Cmcm", "cell": {"a": 3.12, "b": 10.406, "c": 11.015}, "sites": [["Ti", "4a", 0, 0, 0], ["Ti", "4c", 0, 0.4259, 0.25], ["Ti", "8f", 0, 0.2615, 0.6065], ["Cu", "4c", 0, 0.113, 0.25], ["C", "8f", 0, 0.3652, 0.0599]]}}, "notes_on_the_results": {"notes": ["Through its 4 C, Ti1 shares edges with 4 Ti, and corners with 12 Ti (Ti–C–Ti 94 to 177°). Through its 2 C, Ti2 shares corners with 10 Ti (Ti–C–Ti 87 to 167°). Through its 3 C, Ti3 shares edges with 3 Ti, and corners with 9 Ti (Ti–C–Ti 87 to 177°). That count leaves out Cu.", "No lower state came from starting with parallel or opposed spins."]}, "run_times": {"relaxation_and_ground_state": ["The learned potential PET-MAD, first guess at the structure, which DFT may not use (14 atoms): 7 s on 4 vCPUs (AMD EPYC).", "r²SCAN single point, 6 runs (14 atoms): from 18 s (192 k-points, light settings) to 56 s (192 k-points, spin-polarised, light settings) on 4 vCPUs (Intel Xeon), summing to 3.6 min.", "r²SCAN single point, 5 runs: from 10 s (14 atoms, 576 k-points) to 45 s (28 atoms, 96 k-points, spin-polarised, light settings) on 16 vCPUs, summing to 1.9 min.", "r²SCAN relaxation (14 atoms, 240 k-points, 5 steps): 16 s on 16 vCPUs (Intel Xeon).", "r²SCAN single point with band energies (14 atoms, 324 k-points, bands at 240 k-points): 21 s on 16 vCPUs (Intel Xeon).", "Together these used 55 vCPU-minutes."]}}